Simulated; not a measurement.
{"formula": "SrHfO3", "space_group": "Pnma", "property": "an insulator's gap by self-consistent GW, the same whatever the starting functional", "method": {"name": "QSGW, starting from the crystal as relaxed in r²SCAN", "program": "VASP 6.6.1; our DFT code", "as_run": ["QSGW, by VASP on top of our DFT code's G₀W₀, on the structure that r²SCAN relaxed in our DFT code, without spin–orbit coupling or phonons. Starting from HSE06, the levels and orbitals are iterated in both G and the screening."], "by_quantity": ["band gap, least direct gap: QSGW"], "in_general": "Quasiparticle self-consistent GW iterates the levels and orbitals until they reproduce themselves, so it doesn't depend on the starting functional. Its screening lacks the attraction between electrons and holes and is too weak, so its gaps were 0.55 eV wider than measured ones on average over 154 crystals (Großmann and colleagues, 2025). Spin–orbit coupling and phonons, which both narrow gaps, are left out. Our DFT code calculates the first step and VASP the further cycles. Our own scripts extrapolate the first step in plane waves and k-points, add the cycles' change, corrected for their coarse mesh, and interpolate onto denser bands."}, "notes": ["QSGW, by VASP on top of our DFT code's G₀W₀, on the structure that r²SCAN relaxed in our DFT code, without spin–orbit coupling or phonons. Starting from HSE06, the levels and orbitals are iterated in both G and the screening."], "structure": {"cell": {"a": 5.798, "b": 8.164, "c": 5.768}, "sites": [["Sr", "4c", 0.0264, 0.25, 0.4943], ["Hf", "4a", 0, 0, 0], ["O", "4c", 0.4849, 0.25, 0.5694], ["O", "8d", 0.2176, 0.5365, 0.7175]], "relaxed_in": "r²SCAN", "starting_structure": "a calculated one from the Materials Project"}, "values": {"band_gap_by_QSGW_in_eV": 7.89, "least_direct_gap_by_QSGW_in_eV": 7.97}, "notes_on_the_results": {"notes": ["Band gap by QSGW: 7.89 eV, indirect, from the zone-boundary point k = (0.5, 0, 0.5) to Γ. The least direct gap is 7.97 eV, at Γ. In r²SCAN the valence-band top lies elsewhere, at Γ. Here k is in the reciprocal axes of the conventional cell.", "Between the two edge states HSE06 gives a gap of 5.85 eV, one step of GW from it gives 6.94 and QSGW gives 7.89."], "on_the_method": {"caveats": ["The numerical error is about ±0.14 eV, its largest part from the first step's extrapolations."], "uncertainty_of_the_calculation": {"band gap": "0.14 eV"}}}, "run_times": {"this_calculation": ["Our DFT code, G₀W₀@HSE06 quasiparticle energies with their ground state (20 atoms, 8 k-points, 728 bands, 100 eV screening cutoff): 86 s on 4 vCPUs (AMD EPYC).", "Our DFT code, G₀W₀@HSE06 quasiparticle energies with their ground state (20 atoms, 3×3×3 k-mesh, 728 bands, 100 eV screening cutoff): 64 s on 16 vCPUs (Intel Xeon).", "Our DFT code, G₀W₀@r²SCAN quasiparticle energies with their ground state, 3 runs (20 atoms, 2 k-points): from 12 s (728 bands, 100 eV screening cutoff) to 49 s (1,422 bands, 165 eV screening cutoff) on 4 vCPUs (AMD EPYC), summing to 83 s.", "Our DFT code, G₀W₀@r²SCAN quasiparticle energies with their ground state (20 atoms, 2 k-points, 2,707 bands, 260 eV screening cutoff): 39 s on 16 vCPUs (AMD EPYC).", "Our DFT code, r²SCAN single point with band energies (20 atoms, 36 k-points, bands at 8 k-points): 27 s on 4 vCPUs (AMD EPYC 7R43)."]}}